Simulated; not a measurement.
{"material": "amorphous SiO₂/largely crystalline HfO₂ with an oxide layer of 50% Li and 50% Sn, at 3.6×10¹⁴ cations/cm²", "family": "thinner and thicker dipole layers between amorphous silica and largely crystalline hafnia", "design": {"dopant": "Sn", "codopant": "Li", "share": 50, "cations": 4}, "added_cations_1e14_per_cm2": {"Li": 1.81, "Sn": 1.81}, "method": "Learned potentials made this structure. NEP89 quenched the two films, and PET-MAD relaxed them, and then, with every mass set to 25 u, melted the middle of the stack at 5000 K, held it at 3200 K for 4.5 ps, cooled it to 1400 K in 9 ps and then to 100 K, and relaxed it. r²SCAN at 500 eV (PAW, Γ point, dipole correction) then relaxed it for up to 12 steps, towards 0.12 eV/Å. Atoms tagged 0 stayed where the potentials put them, and those tagged 2 moved as one body. The undoped stacks' and crystalline oxides' values were calculated beforehand in the DFT code, with the same PAW files. A threshold shift is the vacuum step of a blank, which is the same stack with a layer of HfO₂, less this stack's. The blank's layer has as many cations as this one. What HSE06 adds to the blank is taken from a blank with eight. No cell was tested for whether bonds still join the silica to the hafnia.", "check_against_measurements": "At this dose the method failed its check. With La, Al and Y, mean shifts from the blank were 0.165 V off, where predicting no shift gives 0.166, though the three came out in the measured order. From the stack with no layer, which wasn't the check's zero, they were 0.05 V off. The measured values were interpolated or scaled from other doses, and the other elements and quantities are unchecked at this one. No measured shift was compared for Li. No measured shift was compared for Sn.", "limits": "There is no silicon channel, gate metal or fixed charge, and the layer was put at the interface by hand. The potentials have no explicit long-range electrostatics. PET-MAD's energies favour large dipoles more than r²SCAN's do, so it probably exaggerates differences between layers. The slab's free faces can set its gap. The melt's height is fixed by an assumed volume for each oxide, which the added thickness mostly repeats.", "note": "This is one small glass. Its step scatters from glass to glass by 0.6 to 1.2 V, depending on the layer, so only the mean of many is a prediction. A state's shares are as the DFT code divides it among the atoms, and another division would give other shares.", "zero_of_the_shifts": "The blank only adds HfO₂ to HfO₂, which should shift nothing, yet its vacuum step lies 0.21 ± 0.05 V from that of the stack with no layer, for an unknown cause. So the zero of these shifts is unsure by about that much, and those from the blank were mostly more negative than the measured ones.", "threshold_shift_of_all_cells_V": {"mean": -0.306, "standard_error": 0.077, "cells": 124, "mean_from_the_stack_with_no_layer": -0.094}, "r2SCAN": {"vacuum_step_hafnia_less_silica_eV": -1.536, "slab_gap_eV": 4.296, "highest_filled_state_shares": {"O": 0.95, "Si": 0.0, "Hf": 0.05, "Sn": 0.0, "Li": 0.0}, "lowest_empty_state_shares": {"O": 0.52, "Si": 0.02, "Hf": 0.19, "Sn": 0.26, "Li": 0.01}, "threshold_shift_V": -0.711, "largest_force_left_eV_per_angstrom": 0.09, "dopants": {"Li": {"effective_coordination_number": 3.5, "oxygen_bond_angstrom": 1.976, "share_of_its_oxygens_on_Si": 0.29, "share_of_its_oxygens_on_Hf": 1.0}, "Sn": {"effective_coordination_number": 4.79, "oxygen_bond_angstrom": 1.996, "share_of_its_oxygens_on_Si": 0.6, "share_of_its_oxygens_on_Hf": 0.6}}, "Si_O_Si_bridges": 40, "oxygens_on_one_Si": 16, "O_O_bonds": 0}, "structure_from_the_learned_potentials": {"cell_angstrom": [10.5, 10.5, 28.0], "elements": "O O O O Si Si O Si Si Si Si O O Si O O O O Si O O O Si O O O Si Si O Si Si Si Si O O O O Si O O O Si O Si O O O O Si O O O O O O Si Si O Si O O O O O Si O O O O Si O O Hf O O O O O O O O O O O O O O Hf O Hf O Hf O O Hf O O O O O Hf Hf O Hf O O O O O Hf O Hf Hf Hf O Hf O Hf O Hf O O O O O O Hf Hf Hf O Hf O O O Hf Hf Hf O O O O Hf Hf O Sn O O Sn Li O O O Li", "tags": "111001101011111101001001001001000101011101111011100000110100111010100101112111121122211222112212121121212222222112221212121211122212112121121112111111111", "positions_angstrom": [[0.991, 4.914, 11.679], [0.198, 7.952, 12.397], [0.893, 4.593, 14.344], [1.158, 9.436, 7.571], [10.282, 9.322, 8.378], [8.271, 7.461, 15.353], [1.396, 0.993, 13.138], [3.871, 9.848, 6.886], [0.005, 4.469, 12.956], [7.702, 5.45, 6.837], [3.969, 0.153, 9.775], [4.288, 7.038, 11.118], [9.064, 5.293, 12.799], [8.209, 9.851, 13.19], [4.446, 1.031, 12.96], [6.995, 6.459, 15.18], [6.388, 6.367, 6.638], [8.472, 9.103, 11.78], [8.786, 3.986, 9.23], [4.925, 8.612, 6.716], [10.361, 4.306, 9.397], [4.45, 1.598, 9.207], [5.206, 7.167, 7.399], [6.866, 0.24, 12.937], [5.641, 7.363, 8.964], [8.546, 9.056, 5.798], [4.102, 7.722, 12.564], [4.771, 2.083, 7.694], [7.656, 3.997, 6.103], [1.287, 4.298, 10.14], [1.164, 9.407, 5.96], [3.706, 4.853, 8.294], [9.131, 0.048, 6.201], [4.841, 4.969, 9.507], [3.899, 6.18, 7.358], [8.194, 4.086, 10.718], [9.299, 10.493, 7.83], [8.244, 5.597, 11.394], [5.833, 1.698, 18.147], [5.188, 8.854, 12.969], [9.624, 7.906, 7.917], [9.696, 8.236, 11.17], [2.68, 8.472, 12.615], [6.44, 1.36, 16.672], [5.231, 10.19, 10.737], [0.422, 7.996, 5.552], [1.947, 2.871, 10.436], [6.684, 6.076, 11.247], [5.43, 6.33, 10.213], [3.931, 3.467, 7.462], [6.352, 2.299, 7.562], [4.395, 0.877, 6.651], [0.125, 0.099, 5.494], [2.744, 9.601, 5.701], [9.105, 6.794, 10.684], [10.495, 1.517, 13.708], [9.46, 7.758, 6.282], [2.732, 0.292, 10.765], [7.792, 2.586, 6.908], [8.871, 6.288, 6.061], [3.314, 3.3, 13.199], [6.55, 2.591, 15.566], [8.061, 8.73, 14.361], [8.246, 1.367, 5.918], [5.416, 10.332, 12.35], [8.867, 2.793, 8.119], [10.108, 2.888, 12.902], [2.251, 5.004, 8.993], [7.91, 5.144, 8.443], [1.363, 8.14, 13.494], [3.472, 9.816, 8.474], [10.375, 9.136, 9.987], [4.629, 2.337, 14.665], [1.094, 4.18, 17.243], [1.38, 9.514, 22.503], [2.971, 5.584, 16.217], [9.326, 0.437, 13.53], [5.107, 4.341, 14.658], [5.363, 6.974, 17.407], [6.623, 6.016, 22.506], [7.854, 0.634, 16.785], [1.753, 6.834, 14.376], [1.695, 7.764, 20.686], [9.438, 9.519, 22.453], [9.434, 6.023, 22.461], [0.964, 9.254, 14.594], [1.222, 7.646, 17.339], [5.475, 0.766, 22.074], [4.225, 4.274, 20.493], [8.067, 6.02, 20.984], [3.434, 8.56, 16.314], [3.677, 7.825, 18.143], [4.225, 0.766, 20.488], [6.951, 4.268, 20.69], [3.12, 5.086, 14.285], [6.95, 0.768, 20.69], [2.998, 6.011, 18.861], [4.181, 6.026, 22.451], [8.234, 9.375, 18.959], [8.417, 4.269, 16.771], [5.479, 4.268, 22.078], [1.441, 2.259, 16.692], [6.949, 7.768, 20.692], [3.5, 4.354, 17.847], [1.698, 0.766, 20.686], [9.477, 0.768, 20.5], [9.437, 2.518, 22.455], [6.624, 9.518, 22.506], [1.696, 4.27, 20.68], [2.813, 9.516, 20.97], [4.182, 9.519, 22.443], [9.093, 0.707, 18.332], [1.628, 9.399, 16.413], [0.232, 0.766, 22.081], [9.476, 4.27, 20.501], [5.475, 7.767, 22.078], [7.937, 6.344, 18.948], [0.233, 4.267, 22.082], [4.266, 6.589, 13.688], [0.23, 7.765, 22.084], [10.463, 9.794, 17.695], [1.379, 6.013, 22.504], [2.794, 9.53, 18.874], [1.38, 2.52, 22.497], [8.223, 8.022, 16.917], [3.049, 2.502, 18.663], [6.761, 7.901, 18.388], [2.816, 6.018, 20.973], [8.065, 9.518, 20.982], [4.182, 2.519, 22.442], [9.609, 4.026, 18.286], [6.624, 2.518, 22.502], [10.21, 5.967, 18.004], [0.036, 2.121, 18.138], [8.067, 2.518, 20.98], [9.805, 7.866, 18.361], [2.814, 2.519, 20.968], [3.206, 3.038, 15.905], [8.206, 2.577, 18.929], [9.478, 7.765, 20.5], [5.296, 9.35, 18.443], [0.816, 5.951, 16.153], [4.126, 0.572, 18.258], [4.224, 7.766, 20.49], [6.635, 4.661, 15.991], [5.423, 4.335, 17.554], [9.705, 6.765, 15.291], [2.657, 1.845, 11.95], [4.901, 7.506, 15.416], [2.548, 0.617, 16.86], [5.069, 0.713, 16.016], [0.202, 1.761, 15.3], [6.36, 3.387, 18.862]]}, "structure_after_r2SCAN": {"cell_angstrom": [10.5, 10.5, 28.0], "elements": "O O O O Si Si O Si Si Si Si O O Si O O O O Si O O O Si O O O Si Si O Si Si Si Si O O O O Si O O O Si O Si O O O O Si O O O O O O Si Si O Si O O O O O Si O O O O Si O O Hf O O O O O O O O O O O O O O Hf O Hf O Hf O O Hf O O O O O Hf Hf O Hf O O O O O Hf O Hf Hf Hf O Hf O Hf O Hf O O O O O O Hf Hf Hf O Hf O O O Hf Hf Hf O O O O Hf Hf O Sn O O Sn Li O O O Li", "tags": "111001101011111101001001001001000101011101111011100000110100111010100101112111121122211222112212121121212222222112221212121211122212112121121112111111111", "positions_angstrom": [[0.92, 4.928, 11.669], [-0.172, 7.938, 12.327], [0.596, 4.542, 14.311], [1.158, 9.436, 7.571], [10.282, 9.322, 8.378], [7.915, 7.482, 15.156], [1.209, 1.001, 13.079], [3.871, 9.848, 6.886], [-0.171, 4.457, 12.86], [7.702, 5.45, 6.837], [3.89, 0.178, 9.756], [4.163, 7.126, 11.042], [8.927, 5.312, 12.714], [7.963, 9.844, 12.975], [4.214, 1.114, 12.851], [6.648, 6.492, 14.939], [6.388, 6.367, 6.638], [8.146, 9.087, 11.552], [8.786, 3.986, 9.23], [4.925, 8.612, 6.716], [10.321, 4.413, 9.375], [4.45, 1.598, 9.207], [5.206, 7.167, 7.399], [6.621, 0.247, 12.887], [5.641, 7.363, 8.964], [8.546, 9.056, 5.798], [3.798, 7.776, 12.467], [4.771, 2.083, 7.694], [7.656, 3.997, 6.103], [1.238, 4.343, 10.109], [1.164, 9.407, 5.96], [3.706, 4.853, 8.294], [9.131, 0.048, 6.201], [4.796, 4.982, 9.53], [3.899, 6.18, 7.358], [8.11, 4.065, 10.678], [9.299, 10.493, 7.83], [8.097, 5.589, 11.324], [5.33, 1.757, 17.983], [4.801, 8.935, 13.012], [9.624, 7.906, 7.917], [9.431, 8.234, 11.041], [2.334, 8.448, 12.429], [5.968, 1.406, 16.526], [5.082, 10.151, 10.742], [0.422, 7.996, 5.552], [1.781, 2.862, 10.336], [6.538, 6.055, 11.279], [5.335, 6.37, 10.216], [3.931, 3.467, 7.462], [6.352, 2.299, 7.562], [4.395, 0.877, 6.651], [0.125, 0.099, 5.494], [2.744, 9.601, 5.701], [8.905, 6.775, 10.546], [10.245, 1.496, 13.516], [9.46, 7.758, 6.282], [2.592, 0.316, 10.662], [7.792, 2.586, 6.908], [8.871, 6.288, 6.061], [2.98, 3.337, 13.088], [6.117, 2.67, 15.477], [7.818, 8.748, 14.156], [8.246, 1.367, 5.918], [5.164, 10.364, 12.345], [8.867, 2.793, 8.119], [9.944, 2.884, 12.7], [2.251, 5.004, 8.993], [7.91, 5.144, 8.443], [1.035, 8.147, 13.353], [3.472, 9.816, 8.474], [10.277, 9.144, 9.984], [4.237, 2.421, 14.553], [0.658, 4.273, 17.136], [0.801, 9.579, 22.272], [2.579, 5.674, 16.111], [9.128, 0.41, 13.177], [4.733, 4.414, 14.518], [4.883, 7.09, 17.109], [6.043, 6.081, 22.275], [7.359, 0.642, 16.6], [1.379, 6.827, 14.22], [1.115, 7.828, 20.455], [8.859, 9.584, 22.222], [8.855, 6.088, 22.229], [0.611, 9.283, 14.414], [0.787, 7.742, 17.183], [4.896, 0.831, 21.843], [3.646, 4.338, 20.262], [7.488, 6.084, 20.753], [2.942, 8.687, 16.098], [3.174, 7.884, 17.895], [3.646, 0.831, 20.257], [6.371, 4.333, 20.459], [2.758, 5.133, 14.178], [6.37, 0.832, 20.459], [2.496, 6.089, 18.662], [3.602, 6.091, 22.22], [7.71, 9.448, 18.733], [8.02, 4.362, 16.547], [4.9, 4.332, 21.846], [0.993, 2.388, 16.481], [6.37, 7.833, 20.461], [3.072, 4.415, 17.727], [1.119, 0.831, 20.455], [8.898, 0.832, 20.269], [8.857, 2.582, 22.224], [6.044, 9.583, 22.275], [1.116, 4.335, 20.449], [2.234, 9.58, 20.739], [3.602, 9.584, 22.212], [8.612, 0.784, 18.122], [1.146, 9.522, 16.254], [-0.347, 0.83, 21.85], [8.897, 4.335, 20.27], [4.895, 7.832, 21.847], [7.363, 6.375, 18.713], [-0.346, 4.331, 21.85], [3.901, 6.64, 13.584], [-0.349, 7.83, 21.853], [9.972, 9.865, 17.524], [0.8, 6.077, 22.273], [2.257, 9.595, 18.634], [0.8, 2.584, 22.266], [7.785, 8.063, 16.706], [2.526, 2.558, 18.476], [6.272, 7.97, 18.14], [2.236, 6.082, 20.742], [7.486, 9.583, 20.751], [3.603, 2.583, 22.211], [9.144, 4.107, 18.099], [6.044, 2.582, 22.27], [9.745, 6.056, 17.873], [-0.455, 2.194, 17.888], [7.488, 2.582, 20.749], [9.329, 7.953, 18.168], [2.235, 2.584, 20.737], [2.81, 3.153, 15.781], [7.7, 2.655, 18.692], [8.898, 7.829, 20.269], [4.775, 9.399, 18.269], [0.444, 6.028, 16.05], [3.619, 0.628, 18.064], [3.645, 7.831, 20.259], [6.215, 4.766, 15.847], [4.998, 4.458, 17.408], [9.349, 6.794, 15.156], [2.433, 1.842, 11.854], [4.439, 7.704, 15.222], [2.074, 0.739, 16.654], [4.618, 0.763, 15.836], [-0.223, 1.716, 15.12], [5.91, 3.454, 18.632]]}, "run_times": ["melt and quench of 2 cells with the learned potential PET-MAD, 64 runs (153 atoms): 2,410 to 6,810 s each on 4 vCPUs (AMD EPYC, Intel Xeon).", "r²SCAN relaxation, 128 runs (153 atoms): 100 to 807 s each on 16 vCPUs (AMD EPYC, Intel Xeon).", "HSE06 single point, 4 runs (153 atoms): 536 to 932 s each on 16 vCPUs (AMD EPYC, Intel Xeon)."]}